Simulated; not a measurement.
{"formula": "CaLa12In3", "space_group": "P4/mmm", "property": "relaxed structure and formation energy", "method": {"name": "r²SCAN", "program": "dft", "known_error": "On alloys and other crystals with few anions or none in our tests, it missed measured formation enthalpies by 0.05 eV per atom and volumes by 1.5% on average. Its competing phases and elements may have used any of our builds. Put on one zero, their energies agreed within 0.13 meV per atom in nine of ten, but about one magnetic run in fifty ended in another state."}, "notes": ["A learned potential took the relaxation's first steps, and DFT finished it. No distortion of lower symmetry was looked for, except any that an order of spins or orbitals brings, so the crystal may be unstable against one.", "The hull is built from a list of measured and predicted phases of these elements, in the same method. Most of those were relaxed by a learned potential and then loosely by DFT, which in a few left the potential's cell as it was.", "The states at the Fermi level are averaged over about 0.1 eV.", "A label such as La1 counts that element's sites, in the structure's order.", "The formation energy is relative to fcc Ca, double hcp La and tetragonal In.", "Our list of phases has no other structure of this formula, so none was compared."], "caution": "Some of these results are doubtful; see the notes after them.", "structure": {"cell": {"a": 5.122, "c": 20.87}, "sites": [["Ca", "1a", 0, 0, 0], ["La", "1c", 0.5, 0.5, 0], ["La", "1d", 0.5, 0.5, 0.5], ["La", "2h", 0.5, 0.5, 0.2557], ["La", "4i", 0, 0.5, 0.1381], ["La", "4i", 0, 0.5, 0.3791], ["In", "1b", 0, 0, 0.5], ["In", "2g", 0, 0, 0.2583]], "relaxed_in": "r²SCAN", "before_relaxation": {"source": "a calculated one from the Alexandria database", "space_group": "P4/mmm", "cell": {"a": 5.101, "c": 20.775}, "sites": [["Ca", "1a", 0, 0, 0], ["La", "1c", 0.5, 0.5, 0], ["La", "1d", 0.5, 0.5, 0.5], ["La", "2h", 0.5, 0.5, 0.2562], ["La", "4i", 0, 0.5, 0.1359], ["La", "4i", 0, 0.5, 0.3782], ["In", "1b", 0, 0, 0.5], ["In", "2g", 0, 0, 0.2568]]}}, "values": {"formation_energy_eV_per_atom": -0.257, "energy_above_hull_meV_per_atom": 45, "cohesive_energy_eV_per_atom": 3.79, "band_gap_eV": 0.0, "states_at_fermi_level_per_eV_per_atom": 1.27, "unenhanced_sommerfeld_coefficient_mJ_per_K2_per_mol_of_atoms": 2.98, "density_g_per_cm3": 6.22, "volume_Å3_per_atom": 34.22, "magnetic_order": "ferrimagnetic", "kind_of_order_is_decided_in_this_method": false, "net_moment_μB_per_formula_unit": 0.24, "dimensions_of_bonding": 3, "is_polar": false, "nearest_neighbours_Å": {"La–La": 3.55, "La–In": 3.59, "Ca–La": 3.62}, "neighbours": {"Ca": "12 La (4 at 3.62 and 8 at 3.86 Å) [cuboctahedron]", "La1": "4 Ca at 3.62 Å and 8 La at 3.86 Å [cuboctahedron]", "La2 and La3": "8 La at 3.55 to 3.63 Å and 4 In at 3.62 Å [cuboctahedron]", "La4": "8 La (2 at 3.55, 4 at 3.62 and 2 at 3.86 Å), 2 In at 3.59 Å and 2 Ca at 3.86 Å [cuboctahedron]", "La5": "4 In (2 at 3.59 and 2 at 3.60 Å) and 8 La (2 at 3.60, 4 at 3.62 and 2 at 3.63 Å) [cuboctahedron]", "In1 and In2": "12 La at 3.59 to 3.62 Å [cuboctahedron]"}, "lowest_mixture_of_other_formulas": [{"formula": "La3In", "space_group": "P6_3/mmc", "share_of_atoms": 0.5, "formation_energy_eV_per_atom": -0.392, "structure_is_by_analogy": true}, {"formula": "La", "share_of_atoms": 0.312}, {"formula": "CaLaIn", "space_group": "P6_3/mmc", "share_of_atoms": 0.188, "formation_energy_eV_per_atom": -0.569, "structure_is_from": "OQMD"}], "energy_above_that_mixture_meV_per_atom": 45}, "notes_on_the_results": {"notes": ["The La₃In in the mixture lies 6 meV per atom below a measured form, which is in space group Pm-3m (COD 1538828).", "The magnetic order is undecided, since the lowest states are too close to rank with confidence. DFT often gives a metal weak moments that the real one lacks, so this one's may not be real."]}, "run_times": {"relaxation_and_ground_state": ["The learned potential PET-MAD, first guess at the structure, which DFT may not use (16 atoms): 15 s on 4 vCPUs (AMD EPYC).", "r²SCAN single point, 21 runs (16 atoms): from 21 s (64 k-points, light settings) to 3.5 min (64 k-points, spin-polarised, light settings) on 4 vCPUs (AMD EPYC), summing to 43 min.", "r²SCAN single point, 30 runs (spin-polarised): from 36 s (16 atoms, 64 k-points, light settings) to 2.7 min (32 atoms, 100 k-points) on 16 vCPUs (AMD EPYC), summing to 41 min.", "r²SCAN relaxation (16 atoms, 72 k-points, spin-polarised, 4 steps): 40 s on 16 vCPUs (AMD EPYC).", "r²SCAN single point with band energies (16 atoms, 200 k-points, bands at 62 k-points, spin-polarised): 2.2 min on 16 vCPUs (AMD EPYC).", "Together these used 15 vCPU-hours."]}}